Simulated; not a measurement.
{"formula": "MgPd6As2", "space_group": "C2/m", "property": "optical response and colour of a metal", "method": {"name": "r²SCAN", "program": "dft", "known_error": "In our tests on 21 metals, its reflectance near 633 nm missed the measured one by 4 percentage points in the median, but by 19 to 28 in copper, TiN and AuAl₂, and in an earlier test by 38 in VN."}, "notes": ["The spectrum is that of independent particles, without local fields or spin–orbit coupling. The free electrons' damping isn't calculated, but taken as 0.1 eV. The transitions between bands are smeared by 0.1 eV, and their lifetimes, which would smooth peaks and dips, are left out.", "A reflectance is a flat surface's at normal incidence, and the colour is that of its mirror reflection in daylight. They and ε are means over polarisations. The film is free-standing and has that mean ε, and the sunlight is AM1.5G. The sphere is far smaller than the wavelength, and a value for a range is a mean over photon energy.", "The lowest plasmon is taken as the first energy at which ε₁ rises through zero with an ε₂ under 2, or under 5 if that zero is sharp. The strongest peak of energy loss can lie far higher. Over 8 eV ε₁ often grazes zero, so the plasmon can be many eV wide, and another zero could have counted. Its energy hasn't been tested against measurement."], "structure": {"cell": {"a": 13.278, "b": 4.352, "c": 5.146, "beta": 111.58}, "sites": [["Mg", "2a", 0, 0, 0], ["Pd", "4i", 0.1188, 0, 0.5547], ["Pd", "4i", 0.224, 0, 0.1602], ["Pd", "4i", 0.4444, 0, 0.2016], ["As", "4i", 0.3537, 0, 0.6783]], "relaxed_in": "r²SCAN", "starting_structure": "a calculated one from the Alexandria database"}, "values": {"unscreened_plasma_energy_of_free_electrons_eV": 4.55, "least_unscreened_plasma_energy_over_polarisations_eV": 4.05, "polarisation_of_plasmon_and_onset": "in the direction in which the crystal conducts best", "lowest_plasmon_eV": 15.52, "interband_onset_eV": null, "reflectance_percent": {"450 nm": 49, "550 nm": 56, "633 nm": 60, "650 nm": 61}, "permittivity_at_633_nm": {"ε1": -7.1, "ε2": 16}, "interband_ε2": {"0.5 eV": 82, "0.75 eV": 62, "1 eV": 38, "1.25 eV": 27, "1.5 eV": 22, "2 eV": 15, "3 eV": 9.6, "5 eV": 5.8}, "plasmonic_quality_−ε1/ε2_at_633_nm": 0.45, "colour_CIELAB": {"L*": 80, "a*": 1, "b*": 7, "C*": 7}, "sunlight_absorbed_by_an_opaque_piece_percent": 37, "daylight_through_a_10_nm_film_percent": 30, "width_of_hyperbolic_range_eV": 0.0, "absorption_of_a_small_sphere_in_water_um2_per_um3": {"400 to 700 nm": 22, "700 to 1350 nm": 4.9}, "mean_interband_ε2_from_800_to_2500_nm": 43}, "ground_state": {"method": "r²SCAN", "program": "dft", "energy_above_hull_meV_per_atom": 110, "magnetic_order": "none"}, "notes_on_the_results": {"notes": ["The free electrons' plasma energy is 4.55 eV (5.0 along b, 4.5 nearly perpendicular to the ab plane and 4.1 at 10° from a). The plasmon is given for light polarised in the direction in which the crystal conducts best. That polarisation's ε₁ first rises through zero at 3.24 eV, but with an ε₂ of 9.2 that is too damped to count as a plasmon. The lowest zero that is sharp, or has little loss, is the plasmon at 15.52 eV.", "For light polarised in the direction in which the crystal conducts best, the ε₂ of the transitions between bands is already over 1 at 0.3 eV, the lowest energy that is looked at, so no onset is given. A clear window, in which it stays under 1 just above the plasmon, is looked for only where the plasmon lies under 5 eV.", "At 633 nm, depending on the polarisation, the reflectance runs from 59 to 61%, a contrast of 3 points by the unrounded values.", "The absorption of a small sphere of it in water has no strong, clear peak between 0.5 and 5 eV, but rises to 71 μm² per μm³ by 5 eV. The sphere's plasmon needs ε₁ near −3.5 and a small ε₂.", "From 6.40 eV to 8 eV, the highest that is looked at, ε₁ is negative for one polarisation and positive for another, and that is the widest of several such stretches. But to count as hyperbolic it has to be larger in size than ε₂ in both, and no such range is 0.05 eV wide. Within that stretch it comes nearest at 7.75 eV, where ε is −0.41 + 4.3i at 55° from c and 0.41 + 4.2i at 33° from a."]}, "run_times": {"this_property": ["r²SCAN single point with independent-particle optics (9 atoms, 420 k-points, 210-point k-mesh for the optics, 149 bands, k·p interpolation between the k-points): 4.0 min on 4 vCPUs (Intel Xeon)."]}}